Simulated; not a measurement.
{"formula": "SrCo2Ga", "space_group": "P6_3/mmc", "property": "orbital make-up of the electronic states", "method": {"name": "r²SCAN, with Löwdin's projections of the states", "program": "our DFT code", "known_error": "In our tests on 61 crystals, our DFT code and VASP agreed within 0.05 eV on a centre and 1 point on a share nine times in ten, but another choice of orbitals often changes a share by 10 to 60% of itself, and typically moves a centre by 0.1 eV, or by 0.3 for an early metal's d and 0.7 for a metal's p."}, "notes": ["Our DFT code projects the states on free atoms' orbitals, made orthogonal by Löwdin's method, and our own script averages over energy, so counts and shares are approximate.", "A shell's centre is the mean energy of the middle 80% of its filled states, over all its element's atoms, and its marks are the means around their 10% and 90% points. Its count includes its share of the bonds, so a formally empty shell has one too.", "Energies are from the Fermi level, and states are counted down to −12 eV, or −17 for Ga 4s and Ga 4p. A shell may have gaps between its marks, so its centre is a mean and needn't be a level. Weight in a distant band can pull a mark far out, and the centre too.", "Densities of states are of both spins, and are converged to about 5%, except beside narrow peaks and in dips. Those at the Fermi level are averaged over about 0.1 eV, so beside a steep edge they take in its tail.", "The rest of the states lies in shells that aren't named, such as most elements' outer s, or in no orbital, as between the atoms. Most metals' empty p shells aren't projected on, so their neighbours' counts and shares take in part of that weight.", "The empty d shell of Sr is projected on for the shares, and not for the counts.", "The d shell of Sr is wide enough to take in part of the neighbours' states, so its weight at the Fermi level can be too high.", "The remaining notes are on the crystal's structure and ground state.", "r²SCAN puts the magnetic metals Cr, Fe and Co too low in energy beside many of their compounds, so one that has been made can seem unstable, most of all where that element is among its competing phases.", "r²SCAN can give a metal moments that are too large, or that the real one lacks, and can choose the wrong order."], "values": {"filled_shells": {"Co 3d": {"electrons_per_atom": 7.9, "centre_eV": -2.32, "lower_mark_eV": -3.9, "upper_mark_eV": -0.9}, "Ga 4s": {"electrons_per_atom": 1.4, "centre_eV": -7.02, "lower_mark_eV": -8.4, "upper_mark_eV": -3.0}, "Ga 4p": {"electrons_per_atom": 3.0, "centre_eV": -2.73, "lower_mark_eV": -4.8, "upper_mark_eV": -0.7}}, "states_at_the_fermi_level_per_eV_per_atom": 0.34, "mean_states_per_eV_per_atom_in_ranges_from_the_fermi_level": {"−1.5 to 0 eV": 0.91, "−0.3 to 0 eV": 0.34, "0 to 0.3 eV": 0.37, "0 to 1.5 eV": 0.79}, "shares_at_the_fermi_level_percent": {"Co 3d": 54, "Ga 4p": 26, "Sr 4d": 9, "Ga 4s": 2, "the rest": 10}, "states_at_the_fermi_level_per_eV_per_atom_of_its_element": {"Sr 4d": 0.13, "Co 3d": 0.37, "Ga 4s": 0.023, "Ga 4p": 0.36}}, "structure": {"cell": {"a": 4.163, "c": 10.837}, "sites": [["Sr", "2c", "1/3", "2/3", 0.25], ["Co", "4f", "1/3", "2/3", 0.517], ["Ga", "2a", 0, 0, 0]], "relaxed_in": "r²SCAN", "starting_structure": "a calculated one from the Alexandria database"}, "ground_state": {"method": "r²SCAN", "program": "our DFT code", "energy_above_hull_meV_per_atom": 116, "magnetic_order": "antiferromagnetic"}, "notes_on_the_results": {"notes": ["Within 1.5 eV of the Fermi level the density of states, per eV and atom and averaged over about 0.1 eV, is highest (1.94) at +0.80 eV. It stays above half of that from +0.63 to +0.93 eV. Within 1.5 eV of the Fermi level it is lowest (0.31) at −0.40 eV."]}, "run_times": {"this_property": ["Our DFT code, r²SCAN single point with density of states, 2 runs (8 atoms, 400 k-points, 1,944-point k-mesh for the density of states, spin-polarised): 67 to 68 s each on 16 vCPUs (Intel Xeon).", "Of these, the runs added for the analysis of the shells (methods run: r²SCAN) used 18 vCPU-minutes.", "Of these, the runs added for the analysis of the Fermi level (methods run: r²SCAN) used 18 vCPU-minutes.", "A calculation may also rest on runs that weren't added for it."]}}